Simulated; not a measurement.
{"formula": "NbNiGe", "space_group": "I4/mmm", "property": "orbital make-up of the electronic states", "method": {"name": "r²SCAN, with Löwdin's projections of the states", "program": "our DFT code", "known_error": "In our tests on 61 crystals, our DFT code and VASP agreed within 0.05 eV on a centre and 1 point on a share nine times in ten, but another choice of orbitals often changes a share by 10 to 60% of itself, and typically moves a centre by 0.1 eV, or by 0.3 for an early metal's d and 0.7 for a metal's p."}, "notes": ["Our DFT code projects the states on free atoms' orbitals, made orthogonal by Löwdin's method, and our own script averages over energy, so counts and shares are approximate.", "A shell's centre is the mean energy of the middle 80% of its filled states, over all its element's atoms, and its marks are the means around their 10% and 90% points. Its count includes its share of the bonds, so a formally empty shell has one too.", "Energies are from the Fermi level, and states are counted down to −12 eV, or −17 for Nb 4d, Ge 4s and Ge 4p. A shell may have gaps between its marks, so its centre is a mean and needn't be a level. Weight in a distant band can pull a mark far out, and the centre too.", "Densities of states are of both spins, and are converged to about 5%, except beside narrow peaks and in dips. Those at the Fermi level are averaged over about 0.1 eV, so beside a steep edge they take in its tail.", "The rest of the states lies in shells that aren't named, such as most elements' outer s, or in no orbital, as between the atoms. Most metals' empty p shells aren't projected on, so their neighbours' counts and shares take in part of that weight.", "The remaining notes are on the crystal's structure and ground state.", "r²SCAN can give a metal moments that are too large, or that the real one lacks, and can choose the wrong order."], "caution": "The crystal's structure or ground state is in some doubt; see the notes after the results.", "structure": {"cell": {"a": 3.633, "c": 12.97}, "sites": [["Nb", "4e", 0, 0, 0.1727], ["Ni", "4c", 0, 0.5, 0], ["Ge", "4e", 0, 0, 0.378]], "relaxed_in": "r²SCAN", "starting_structure": "a calculated one from the Alexandria database"}, "values": {"filled_shells": {"Nb 4d": {"electrons_per_atom": 4.4, "centre_eV": -2.6, "lower_mark_eV": -6.3, "upper_mark_eV": -0.6}, "Ni 3d": {"electrons_per_atom": 8.8, "centre_eV": -2.37, "lower_mark_eV": -4.1, "upper_mark_eV": -1.0}, "Ge 4s": {"electrons_per_atom": 1.3, "centre_eV": -9.9, "lower_mark_eV": -11.4, "upper_mark_eV": -6.1}, "Ge 4p": {"electrons_per_atom": 3.0, "centre_eV": -4.15, "lower_mark_eV": -6.4, "upper_mark_eV": -1.8}}, "states_at_the_fermi_level_per_eV_per_atom": 0.32, "mean_states_per_eV_per_atom_in_ranges_from_the_fermi_level": {"−1.5 to 0 eV": 0.84, "−0.3 to 0 eV": 0.33, "0 to 0.3 eV": 0.43, "0 to 1.5 eV": 0.54}, "shares_at_the_fermi_level_percent": {"Nb 4d": 59, "Ni 3d": 30, "Ge 4p": 5, "Ge 4s": 1, "the rest": 4}, "states_at_the_fermi_level_per_eV_per_atom_of_its_element": {"Nb 4d": 0.58, "Ni 3d": 0.29, "Ge 4s": 0.014, "Ge 4p": 0.052}}, "ground_state": {"method": "r²SCAN", "program": "our DFT code", "energy_above_hull_meV_per_atom": 41, "magnetic_order": "antiferromagnetic"}, "notes_on_the_results": {"notes": ["Within 1.5 eV of the Fermi level the density of states, per eV and atom and averaged over about 0.1 eV, is highest (1.69) at −1.45 eV. Within 1.5 eV of the Fermi level it is lowest (0.25) at +0.75 eV.", "The remaining notes are on the crystal's structure and ground state.", "The crystal lies 41 meV per atom above another structure of this formula, one from the Materials Project in space group Pnma."]}, "run_times": {"this_property": ["Our DFT code, r²SCAN single point with density of states (12 atoms, 300 k-points, 1,620-point k-mesh for the density of states, spin-polarised): 63 s on 16 vCPUs (Intel Xeon)."]}}